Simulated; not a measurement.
{"formula": "K2UPuS4", "space_group": "P2/m", "property": "Bader charges", "method": {"name": "r²SCAN+rVV10, with Bader's analysis of the density", "program": "our DFT code", "known_error": "In our tests on over 100 crystals, our DFT code's and VASP's mean charges of an element differed by 0.01 e in the median, and by about 0.3 e at most, in perchlorates, where our DFT code's match a calculation with all the electrons."}, "notes": ["A Bader charge is not an oxidation state: in a salt it's usually smaller, and in an alloy it also counts how the atoms share the space.", "Our own script averages the atoms' charges, and gives any maximum of the density on a bond between two like atoms of a non-metal or metalloid to those atoms.", "Electrons between the atoms, as in an electride, count as an atom's unless the density has a maximum there.", "The values leave out spin–orbit coupling.", "The remaining notes are on the crystal's structure and ground state.", "A partly filled 5f shell has several states in r²SCAN, and a calculation can end in one that is up to 0.1 eV per atom above the lowest, with another gap and another ranking of the magnetic orders.", "The ground state's moments on uranium and plutonium are the spins alone, without the orbital moments that spin–orbit coupling brings. The real moments on uranium and plutonium, and their order, may be quite different, or they may vanish.", "r²SCAN puts the filled 5f levels of uranium and plutonium too high and the empty ones too low, which can close a gap, and then makes its magnetic order unreliable.", "r²SCAN+rVV10 can give a metal moments that are too large, or that the real one lacks, and can choose the wrong order."], "caution": "The crystal's structure or ground state is in some doubt; see the notes after the results.", "structure": {"cell": {"a": 7.129, "b": 4.132, "c": 7.661, "beta": 108.03}, "sites": [["K", "1a", 0, 0, 0], ["K", "1e", 0.5, 0.5, 0], ["U", "1f", 0, 0.5, 0.5], ["Pu", "1g", 0.5, 0, 0.5], ["S", "2m", 0.2355, 0, 0.7092], ["S", "2n", 0.2621, 0.5, 0.2924]], "relaxed_in": "r²SCAN+rVV10", "starting_structure": "a calculated one from the Alexandria database"}, "values": {"mean_charges_e": {"K": 0.8, "U": 1.97, "Pu": 1.76, "S": -1.33}, "mean_basin_volumes_Å3": {"K": 20.9, "U": 21.3, "Pu": 21.1, "S": 32.6}}, "ground_state": {"method": "r²SCAN+rVV10", "program": "our DFT code", "energy_above_hull_meV_per_atom": 2, "magnetic_order": "ferromagnetic", "kind_of_order_is_decided_in_this_method": false}, "notes_on_the_results": {"notes": ["The remaining notes are on the crystal's structure and ground state.", "The magnetic order is undecided, since the lowest states are too close to rank with confidence."]}, "run_times": {"this_property": ["Our DFT code, r²SCAN+rVV10 single point with Bader charges (8 atoms, 432 k-points, spin-polarised): 4.1 min on 16 vCPUs (Intel Xeon)."]}}